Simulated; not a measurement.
{"formula": "UBr3Cl", "space_group": "C2/m", "property": "orbital make-up of the electronic states", "method": {"name": "r²SCAN+rVV10, with Löwdin's projections of the states", "program": "our DFT code", "known_error": "In our tests on 61 crystals, our DFT code and VASP agreed within 0.05 eV on a centre and 1 point on a share nine times in ten, but another choice of orbitals often changes a share by 10 to 60% of itself, and typically moves a centre by 0.1 eV, or by 0.3 for an early metal's d and 0.7 for a metal's p."}, "notes": ["Our DFT code projects the states on free atoms' orbitals, made orthogonal by Löwdin's method, and our own script averages over energy, so counts and shares are approximate.", "A shell's centre is the mean energy of the middle 80% of its filled states, over all its element's atoms, and its marks are the means around their 10% and 90% points. Its count includes its share of the bonds, so a formally empty shell has one too.", "Energies are from the valence-band top, and states are counted down to −12 eV, or −17 for U 6d, Br 4p and Cl 3p. A shell may have gaps between its marks, so its centre is a mean and needn't be a level. Weight in a distant band can pull a mark far out, and the centre too.", "In reality the 5f states of U are much changed by spin–orbit coupling and by correlation, which are left out, so their figures are only a rough guide.", "The shares of the highest filled and the lowest empty state are means over any states that are degenerate with them. Those within 0.3 eV can differ, since a flatter band nearby can outweigh that state.", "The rest of the states lies in shells that aren't named, such as most elements' outer s, or in no orbital, as between the atoms. Most metals' empty p shells aren't projected on, so their neighbours' counts and shares take in part of that weight.", "The d shell of U is wide enough to take in part of the neighbours' states, so its weight in the filled states can be too high.", "These states are calculated without spin–orbit coupling, which would split Br 4p.", "The remaining notes are on the crystal's structure and ground state.", "A partly filled 5f shell has several states in r²SCAN, and a calculation can end in one that is up to 0.1 eV per atom above the lowest, with another gap and another ranking of the magnetic orders.", "The ground state's moments on uranium are the spins alone, without the orbital moments that spin–orbit coupling brings. The real moments on uranium, and their order, may be quite different, or they may vanish.", "r²SCAN puts the filled 5f levels of uranium too high and the empty ones too low, so the real gap may be much wider than r²SCAN's, as it was by 1.5 to 2 eV in our tests of three dioxides.", "With spin–orbit coupling a gap in r²SCAN+rVV10 is usually too narrow, so it needn't be nearer the real one than the gap without.", "r²SCAN+rVV10 can choose the wrong magnetic order, or give one to a crystal that really has none."], "caution": "The crystal's structure or ground state is in some doubt; see the notes after the results.", "structure": {"cell": {"a": 10.831, "b": 8.806, "c": 6.953, "beta": 96.14}, "sites": [["U", "4i", 0.1938, 0, 0.439], ["Br", "4i", 0.328, 0, 0.1423], ["Br", "8j", 0.1308, 0.3067, 0.3282], ["Cl", "4i", 0.0586, 0, 0.7376]], "relaxed_in": "r²SCAN+rVV10", "starting_structure": "a calculated one, made by putting other elements into a structure from the Materials Project or the Crystallography Open Database and relaxing it with the learned potential PET-OMat"}, "values": {"filled_shells": {"U 6d": {"electrons_per_atom": 2.2, "centre_eV": null, "lower_mark_eV": null, "upper_mark_eV": -2.0}, "U 5f": {"electrons_per_atom": 2.8, "centre_eV": -0.73, "lower_mark_eV": -2.7, "upper_mark_eV": -0.1}, "Br 4p": {"electrons_per_atom": 5.2, "centre_eV": -2.39, "lower_mark_eV": -3.9, "upper_mark_eV": -1.4}, "Cl 3p": {"electrons_per_atom": 5.3, "centre_eV": -3.46, "lower_mark_eV": -4.4, "upper_mark_eV": -2.1}}, "shares_within_0.3_eV_of_the_valence_band_top_percent": {"U 5f": 91, "Br 4p": 7, "Cl 3p": 1, "U 6d": 1, "the rest": 1}, "shares_within_0.3_eV_of_the_conduction_band_bottom_percent": {"U 5f": 87, "Br 4p": 8, "Cl 3p": 2, "U 6d": 1, "the rest": 1}, "shares_of_the_highest_filled_state_percent": {"U 5f": 84, "Br 4p": 12, "Cl 3p": 3, "U 6d": 1, "the rest": 1}, "shares_of_the_lowest_empty_state_percent": {"U 5f": 87, "Br 4p": 6, "Cl 3p": 3, "U 6d": 1, "the rest": 3}, "other_spins_edge_below_the_valence_band_top_eV": 1.05, "other_spins_edge_above_the_conduction_band_bottom_eV": 0.97, "top_and_bottom_have_opposite_spins": false}, "ground_state": {"method": "r²SCAN+rVV10", "program": "our DFT code", "energy_above_hull_meV_per_atom": 17, "magnetic_order": "ferromagnetic", "kind_of_order_is_decided_in_this_method": false}, "notes_on_the_results": {"notes": ["Part of U 6d lies far down, among the s bands, which pull its lower mark down to −14.9 eV, and can pull its centre too, which comes out at −5.02 eV, so neither is given as a value.", "The remaining notes are on the crystal's structure and ground state.", "The magnetic order is undecided, since the lowest states are too close to rank with confidence.", "The gap depends on the order: in r²SCAN+rVV10 and on the same k-points, another state, with opposed spins and no net moment, has a gap that is 0.06 eV wider."]}, "run_times": {"this_property": ["Our DFT code, r²SCAN+rVV10 single point with density of states (10 atoms, 5×5×5 k-mesh, 8×8×8 k-mesh for the density of states, spin-polarised): 97 s on 16 vCPUs (Intel Xeon)."]}}